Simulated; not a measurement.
{"material": "I4/mmm MoSi₂(001) on Fm-3m TaC(100)", "family": "joints between two conductors", "design": {"substrate": "TaC", "film": "MoSi2", "fit": 1}, "method": "One abrupt interface between two stoichiometric slabs in vacuum, at 0 K, with the film strained to the substrate. Indices are on the axes of each space group's standard setting. Each crystal was relaxed beforehand in r²SCAN+rVV10 in VASP. The learned potential PET-MAD ranked its faces and endings, and with D3 chose the arrangement, and but for magnetic metals and some other magnets set the film's thinning and inner displacements and each slab's far face, which DFT holds as they are. r²SCAN+rVV10 in our DFT code (PAW, 480 eV, dipole correction) relaxed up to 6 Å on each side of the interface, and the same atoms of each slab alone, for up to three pairs of endings. The values are those of the pair with the highest work of separation less the cost of its two cuts, which is the potential's less what the bare slabs gain in DFT.", "check_against_measurements": {"summary": "The works were compared with published values for 30 pairs. The 6 pairs of solid elements, whose values rest on estimated surface energies, were 0.27 J/m² off (root mean square), but the 24 of a metal on a carbide, nitride or boride, mostly measured as liquid drops and then raised by 28% (the median by which the solid metals' calculated surface energies exceed their liquids' measured surface tensions), were 1.3 J/m² too high on average, and their differences hardly beat predicting none (1.15 against 1.26 J/m²). The work functions of 41 faces, nearly all of elements, were 0.31 eV off, and 0.11 eV too low on average. Works between other compounds, and the distance, are unchecked. About a fifth of the library was added after this comparison: most of its magnets, ordered alloys and semimetals, every crystal of over 24 atoms, and those with Pr, Nd or a noble gas.", "properties": {"work of separation": {"bar": "missed, with an error in a change of 1.18 J/m², against a bar of 0.45 and 1.44 for predicting no change", "least_change_taken_as_resolved": "1.45 J/m²"}, "contact potential": {"bar": "missed, with an error in a change of 0.41 eV, against a bar of 0.30 and 0.82 for predicting no change", "least_change_taken_as_resolved": "0.45 eV"}}}, "warnings": ["Nothing tests how far the two crystals would react in time, or whether this interface could be grown. Other faces, endings or oxygen contents can give very different values."], "substrate": {"formula": "TaC", "space_group": "Fm-3m", "lattice_lengths_A": [4.455, 4.455, 4.455], "face": "(100)", "cells_in_the_ending": 1, "outer_planes_before_relaxing": "TaC, TaC at 2.2 Å", "on_the_relaxed_bare_face": "each element's outermost atom lies at a depth of 0.0 Å for C and 0.2 Å for Ta", "bare_work_function_eV": 3.63}, "film": {"formula": "MoSi2", "space_group": "I4/mmm", "lattice_lengths_A": [3.198, 3.198, 7.817], "face": "(001)", "cells_in_the_ending": 1, "outer_planes_before_relaxing": "Si, Mo at 1.3 Å, Si at 2.6 Å", "on_the_relaxed_bare_face": "each element's outermost atom lies at a depth of 0.0 Å for Si and 1.2 Å for Mo", "note": "The lattice lengths are the unstrained crystal's, and the bare levels the strained film's.", "bare_work_function_eV": 4.57}, "fit": "1 cell of MoSi₂(001) on 1 of TaC(100), with [010] along [011], in 9.9 Å² and 21 atoms; the film is strained by −1.5% and −1.5% in the plane and +0.8% along its normal", "values": {"work_of_separation_J_per_m2": 3.6, "shortest_distance_across_A": 1.89, "contact_potential_eV": 0.94}, "standard_errors": {}, "definitions": {"work_of_separation_J_per_m2": "The energy to part the interface into two relaxed slabs, with the film still strained.", "shortest_distance_across_A": "The shortest distance between an atom of the substrate and one of the film.", "contact_potential_eV": "The film's work function less the substrate's, on the bare faces that join."}, "search": ["the learned potential PET-MAD, with D3's dispersion, relaxed 32 placings, and has a work of separation of 3.50 J/m² for this one", "TaC ends, before relaxing and in one cell of its face, in TaC, TaC at 2.2 Å", "MoSi₂ ends, before relaxing and in one cell of its face, in Si, Mo at 1.3 Å, Si at 2.6 Å"], "other_endings": [], "bonding": "shortest distance across 1.89 Å (Si–C, the film's atom first); contacts within 1.17 times their covalent radii and 0.7 Å of both atoms' shortest: Si–C 10.1 per nm² at 1.89 Å, Mo–Ta 10.1 per nm² at 3.29 Å", "structure": {"cell_A": [[3.15, 0.0, 0.0], [0.0, 3.15, 0.0], [0.0, 0.0, 38.4]], "symbols": "Ta C Ta C Ta C Ta C Ta C Ta C Si Mo Si Si Mo Si Si Mo Si", "substrate_atoms": 12, "positions_from_the_learned_potential_A": [[1.58, 1.58, 7.74], [0.0, 0.0, 7.52], [0.0, 3.15, 9.88], [1.58, 1.58, 9.8], [1.58, 1.58, 12.05], [3.15, -0.0, 12.05], [0.0, 3.15, 14.27], [1.58, 1.57, 14.27], [1.58, 1.57, 16.5], [0.0, 3.15, 16.48], [0.0, 3.15, 18.62], [1.58, 1.57, 18.75], [1.59, 1.57, 30.88], [0.01, 3.15, 29.62], [1.58, 1.57, 28.36], [0.01, 3.15, 27.05], [1.58, 1.57, 25.77], [0.01, 3.15, 24.47], [1.58, 1.57, 23.18], [0.01, 3.15, 21.91], [1.58, 1.57, 20.64]], "relaxed_positions_A": [[1.58, 1.58, 7.74], [0.0, 0.0, 7.52], [0.0, 3.15, 9.88], [1.58, 1.58, 9.8], [1.58, 1.58, 12.05], [3.15, 0.0, 12.05], [0.0, 3.15, 14.3], [1.58, 1.57, 14.26], [1.58, 1.57, 16.49], [0.0, 3.15, 16.48], [0.0, 3.15, 18.59], [1.58, 1.57, 18.76], [1.58, 1.57, 30.95], [0.01, 3.15, 29.68], [1.58, 1.57, 28.43], [0.0, 3.15, 27.12], [1.58, 1.57, 25.83], [0.0, 3.15, 24.51], [1.58, 1.57, 23.2], [0.0, 3.15, 21.89], [1.58, 1.57, 20.64]], "largest_force_eV_per_A": 0.023}, "run_times": ["structure search with the learned potential PET-MAD and D3 (21 atoms): 69 s on 16 vCPUs (AMD EPYC).", "r²SCAN+rVV10 relaxation of a slab in our DFT code, 3 runs (9 to 21 atoms): 15 to 36 s each on 16 vCPUs (AMD EPYC).", "r²SCAN+rVV10 single point of a slab in our DFT code, 3 runs (9 to 21 atoms): 7 to 27 s each on 16 vCPUs (AMD EPYC, Intel Xeon)."]}